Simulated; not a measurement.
{"material": "amorphous Ge₄₀Sb₂₆Se₂₀Te₁₄", "nominal_atomic_percent": {"Ge": 40.0, "Sb": 26.0, "Se": 20.0, "Te": 14.0}, "how_its_cells_were_made": "A learned potential (a NEP) cooled 6 melts of about 100 atoms (starting temperature 1200 K) at 0.7 K/ps, under 0.3 GPa, and another, PET-MAD, annealed them. VASP, in r²SCAN+rVV10 without spin, then relaxed each glass's atoms and volume at 0 K. The melts were cooled under a load, which was chosen to bring six trial glasses near their measured densities. So fast a quench leaves more disorder than a real glass has, and the composition may really crystallise or unmix.", "cell": "Number 3 of 6. One cell's values scatter about the glass's.", "atoms_in_the_cell": {"Ge": 40, "Sb": 26, "Se": 20, "Te": 14}, "structure": {"method": "A learned potential's quench, last relaxed in r²SCAN+rVV10 by our DFT code.", "cubic_cell_side_angstrom": 14.238, "positions_angstrom": {"Ge": [[13.62, 13.66, 0.65], [10.97, 8.94, 5.61], [5.33, 12.86, 13.59], [1.46, 4.39, 3.66], [10.9, 11.43, 5.24], [5.2, 0.6, 8.74], [2.67, 8.46, 8.14], [3.29, 5.37, 10.05], [2.48, 11.79, 7.6], [5.69, 4.86, 10.18], [8.64, 6.8, 13.95], [11.85, 1.16, 1.08], [4.59, 1.53, 1.68], [0.43, 10.0, 4.9], [1.81, 6.53, 4.76], [6.49, 6.82, 12.59], [4.81, 8.75, 12.93], [2.55, 9.06, 1.55], [10.83, 7.48, 3.58], [10.98, 8.7, 10.8], [3.17, 10.22, 11.33], [7.26, 1.85, 7.89], [12.58, 11.66, 7.04], [11.99, 12.27, 3.21], [2.84, 1.44, 12.14], [5.41, 12.81, 10.11], [0.87, 8.25, 3.24], [4.72, 9.74, 2.53], [5.86, 8.1, 3.96], [7.89, 5.62, 5.2], [11.5, 5.18, 4.4], [4.26, 6.61, 5.13], [13.19, 9.25, 6.87], [13.32, 3.83, 3.3], [3.14, 12.73, 0.78], [11.09, 6.19, 10.71], [10.77, 5.2, 0.83], [13.34, 1.63, 4.36], [5.75, 12.71, 5.83], [8.82, 12.79, 5.21]], "Sb": [[13.33, 2.23, 6.97], [0.71, 6.72, 7.19], [7.11, 0.65, 4.74], [10.76, 1.09, 7.44], [0.66, 10.61, 9.74], [11.09, 0.57, 3.56], [1.52, 0.44, 4.18], [11.37, 13.26, 12.22], [9.92, 4.9, 8.65], [6.76, 9.64, 5.92], [11.69, 13.11, 9.14], [9.46, 3.47, 4.49], [5.55, 4.26, 4.86], [11.67, 11.62, 0.62], [6.33, 13.71, 2.27], [9.6, 10.16, 8.96], [8.91, 7.94, 7.05], [7.44, 9.8, 10.88], [0.14, 3.6, 10.16], [10.66, 2.43, 9.98], [0.3, 13.57, 9.6], [9.69, 0.89, 13.73], [12.33, 5.0, 6.95], [8.04, 6.83, 2.81], [5.01, 4.21, 1.91], [2.02, 4.23, 8.04]], "Se": [[12.84, 3.43, 0.93], [2.6, 2.69, 4.93], [0.28, 13.13, 6.81], [6.05, 4.02, 7.91], [3.58, 12.75, 11.69], [2.12, 0.75, 1.52], [2.55, 7.57, 10.48], [7.92, 10.9, 3.91], [9.94, 5.0, 12.57], [7.18, 6.79, 10.27], [3.72, 2.03, 9.9], [5.74, 4.55, 12.64], [3.8, 13.93, 6.9], [3.3, 7.4, 0.04], [2.73, 10.27, 5.62], [9.28, 12.87, 0.75], [2.45, 4.52, 1.51], [4.67, 7.18, 7.42], [0.11, 11.92, 3.43], [1.69, 10.86, 0.18]], "Te": [[6.35, 10.0, 0.55], [4.83, 10.44, 9.07], [9.53, 9.19, 12.96], [8.74, 3.54, 1.71], [12.89, 7.88, 1.86], [7.86, 12.61, 7.68], [13.8, 0.39, 12.37], [13.65, 6.26, 10.74], [4.07, 12.22, 3.29], [7.97, 1.88, 10.49], [7.58, 12.61, 11.57], [5.3, 1.38, 13.37], [2.12, 4.14, 12.2], [13.2, 9.72, 11.84]]}}, "density": {"method": "The volume that VASP's r²SCAN+rVV10 gave after the learned potential's quench.", "known_error": "It was about 4% under the measured density in 32 chalcogenide glasses and films.", "g_per_cm3": 5.43}, "thermal_conductivity": {"method": "Calculated by the harmonic theory of Allen and Feldman, in r²SCAN+rVV10 without spin, by our plane-wave PAW DFT code. That relaxed the cell's atoms again at its volume, to 0.003 eV/Å, and found its force constants by perturbation theory, at 300 eV and Γ. They were interpolated to 4×4×4 wavevectors. The long-ranged forces of the Born charges are left out in this cell, where the filled and empty levels at that k-point, which may be a defect's, lie within 0.5 eV, and the levels there are smeared by 0.05 eV. A mode's diffusivity sums its couplings to the others by the heat flux, and we gave that sum's delta function a Gaussian's standard deviation of 0.37 meV, which is four spacings of the lower half of the modes. The modes have Bose–Einstein statistics, and the structure is frozen at every temperature. Anharmonicity, the long free paths of sound waves, any electrons' heat and a film's interfaces are left out.", "known_error": "It usually reads low, and it failed its check on changes. For about 35 chalcogenide glasses and films at room temperature, it gave a median of about 0.75 of the measured value, and 0.6 to 1.15 for eight in ten. Most bulk selenides read about 0.7, as did Ge₂Sb₂Te₅, the best-measured film, while one laboratory's films and two Te-rich glasses mostly read high. It followed the changes among bulk Ge–Ga–Se glasses, but among like tellurides it did worse than assuming none. Other temperatures are unchecked, and many such glasses soften or crystallise below 600 K.", "at_300_k_w_per_m_k": 0.176, "along_x_y_and_z_at_300_k_w_per_m_k": [0.169, 0.193, 0.166], "by_temperature_w_per_m_k": {"100 K": 0.162, "150 K": 0.17, "200 K": 0.173, "250 K": 0.175, "300 K": 0.176, "400 K": 0.177, "500 K": 0.177, "600 K": 0.178}}, "run_times": ["r²SCAN+rVV10 relaxation, perturbation theory and Allen–Feldman sums in our DFT code (100 atoms): 1,037 s on 16 vCPUs (AMD EPYC)."]}